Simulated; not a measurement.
{"formula": "PaP", "space_group": "Fm-3m", "property": "plasma frequency and Fermi velocity", "method": {"name": "r²SCAN", "program": "The DFT code and BoltzTraP2 26.3.1", "known_error": "In our tests on 28 metals, its plasma frequencies missed the measured ones by 13% in the median and were mostly too high, most of all in the magnets Fe and FeSn, at 1.7 and 2.6 times the measured."}, "notes": ["BoltzTraP2 interpolated the bands from 6545 irreducible k-points. The sums over the Fermi surface are at 300 K, without spin–orbit coupling. The plasma frequency is Drude's, unscreened. All electrons are taken to have one mean free path λ, which isn't calculated. Correlations that make electrons heavier are left out.", "In reality an actinide's 5f bands are much changed by spin–orbit coupling and by correlation, which are left out, so these figures are only a rough guide wherever those bands reach the Fermi level.", "The remaining notes are on the crystal's structure and ground state.", "Few compounds of Pa have been made, so a missing competing phase is likelier than usual.", "DFT can miss strong correlation in the 5f bands of protactinium, so the real states at the Fermi level may be quite different."], "values": {"plasma_frequency_eV": 2.95, "rms_fermi_velocity_1e5_m_per_s": 2.96, "resistivity_times_mean_free_path_1e-16_ohm_m2": 19.3}, "structure": {"cell": {"a": 5.617}, "sites": [["Pa", "4a", 0, 0, 0], ["P", "4b", 0.5, 0.5, 0.5]], "relaxed_in": "r²SCAN", "starting_structure": "a calculated one, made by putting other elements into a structure from the Materials Project or the Crystallography Open Database and relaxing it with the learned potential PET-OMat"}, "ground_state": {"method": "r²SCAN", "program": "dft", "energy_above_hull_meV_per_atom": 0, "magnetic_order": "none"}, "notes_on_the_results": {"notes": ["On their own k-mesh, these sums have 0.85 states per eV and atom at the Fermi level."]}, "run_times": {"this_property": ["r²SCAN single point with band energies, 10 runs (2 atoms, 1,024 k-points): from 5 s (bands at 72 k-points) to 23 s (bands at 2,456 k-points) on 4 vCPUs (Intel Xeon), summing to 94 s.", "r²SCAN single point with band energies, 2 runs (2 atoms, 1,024 k-points): 7 s (bands at 3,272 k-points) and 12 s (bands at 3,273 k-points) on 16 vCPUs (Intel Xeon).", "BoltzTraP2, band interpolation and Boltzmann transport, 5 runs (2 atoms, 4 bands): from 5 s (72 irreducible k-points) to 2.0 min (2,456 irreducible k-points) on 4 vCPUs (AMD EPYC), summing to 2.8 min.", "BoltzTraP2, band interpolation and Boltzmann transport (2 atoms, 4 bands, 6,545 irreducible k-points): 9.3 min on 32 vCPUs (AMD EPYC).", "Together these used 5.3 vCPU-hours."]}}